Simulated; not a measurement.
{"formula": "C2H4LiNaO5", "space_group": "P-1", "property": "band gap under pressure", "method": {"name": "r²SCAN+rVV10, from cells of slightly less and more volume with the shape and atoms relaxed, at 0 K", "program": "dft", "known_error": "In our tests of r²SCAN on nine mostly stiff crystals without moments, the gap's dE/d ln V was on average 1.0 eV from the measured one and its dE/dP 7 meV per GPa, though a soft crystal's error per GPa can be many times that."}, "notes": ["The remaining notes are on the crystal's structure and ground state.", "The gap in r²SCAN+rVV10 is typically 20 to 30% too narrow, by our tests."], "caution": "Some of these results are doubtful; see the notes after them.", "structure": {"cell": {"a": 6.812, "b": 8.094, "c": 10.184, "alpha": 110.53, "beta": 96.58, "gamma": 91.93}, "sites": [["Na", "2i", 0.0967, 0.3531, 0.3503], ["Na", "2i", 0.4086, 0.6396, 0.647], ["Li", "2i", 0.2141, 0.9297, 0.8557], ["Li", "2i", 0.3229, 0.6287, 0.2029], ["H", "2i", 0.0393, 0.8888, 0.5053], ["H", "2i", 0.0696, 0.9326, 0.2618], ["H", "2i", 0.1322, 0.0341, 0.1647], ["H", "2i", 0.1321, 0.4702, 0.8761], ["H", "2i", 0.3068, 0.2939, 0.973], ["H", "2i", 0.3276, 0.0814, 0.4851], ["H", "2i", 0.4363, 0.0585, 0.7287], ["H", "2i", 0.4495, 0.0232, 0.1689], ["C", "2i", 0.0996, 0.7675, 0.4373], ["C", "2i", 0.2002, 0.6075, 0.9105], ["C", "2i", 0.2964, 0.2571, 0.0668], ["C", "2i", 0.3766, 0.2176, 0.5592], ["O", "2i", 0.041, 0.0346, 0.2326], ["O", "2i", 0.1271, 0.7601, 0.3155], ["O", "2i", 0.1336, 0.6511, 0.4898], ["O", "2i", 0.1833, 0.6793, 0.8177], ["O", "2i", 0.2667, 0.0946, 0.0456], ["O", "2i", 0.285, 0.6783, 0.034], ["O", "2i", 0.3157, 0.3792, 0.186], ["O", "2i", 0.3689, 0.3389, 0.5094], ["O", "2i", 0.4352, 0.9548, 0.7596], ["O", "2i", 0.4353, 0.237, 0.6857]], "relaxed_in": "r²SCAN+rVV10", "starting_structure": "a calculated one from the Materials Project"}, "values": {"gap_slope_with_pressure_meV_per_GPa": -47.0, "gap_slope_with_log_volume_eV": 1.1, "least_direct_gap_slope_with_log_volume_eV": 0.9, "hydrostatic_bulk_modulus_GPa": 23.3}, "ground_state": {"method": "r²SCAN+rVV10", "program": "dft", "energy_above_hull_meV_per_atom": 85, "band_gap_eV": 5.17, "magnetic_order": "none"}, "notes_on_the_results": {"notes": ["With 2% less and more volume (steps of 0.02 in ln V), and the shape and atoms relaxed, the pressure changes by +0.48 and −0.45 GPa, which is a bulk modulus of 23.3 GPa. Each 1% of volume changes a by 0.59%, b by 0.21% and c by 0.15%, and the angles too.", "The r²SCAN+rVV10 gap changes by −21 meV when squeezed and by +23 meV when stretched, so dE/d ln V is 1.10 eV and dE/dP is −47.0 meV per GPa.", "The least direct gap changes by −17 meV when squeezed and by +19 meV when stretched, so its dE/d ln V is 0.90 eV and its dE/dP is −38.6 meV per GPa.", "A slope of under 1 eV in the volume is within the method's error, so even its sign is unsure."]}, "run_times": {"this_property": ["r²SCAN+rVV10 relaxation in a fixed cell, 11 runs (52 atoms, 96 k-points): from 49 s (4 steps) to 92 s (9 steps) on 16 vCPUs (AMD EPYC), summing to 13 min.", "r²SCAN+rVV10 single point with band energies, 3 runs (52 atoms, 24 k-points, bands at 82 k-points): 17 to 24 s each on 16 vCPUs (AMD EPYC), summing to 60 s.", "Together these used 3.7 vCPU-hours."]}}